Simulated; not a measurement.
{"material": "amorphous SiO₂/largely crystalline HfO₂ with an oxide layer of 75% V and 25% Mg", "family": "dipole layers between amorphous silica and largely crystalline hafnia", "design": {"dopant": "Mg", "codopant": "V", "share": 75}, "added_cations_1e14_per_cm2": {"Mg": 1.81, "V": 5.44}, "method": "Learned potentials made this structure. NEP89 quenched the two films, and PET-MAD relaxed them, and then, with every mass set to 25 u, melted the middle of the stack at 5000 K, held it at 3200 K for 4.5 ps, cooled it to 1400 K in 9 ps and then to 100 K, and relaxed it. r²SCAN at 500 eV (PAW, Γ point, dipole correction) then relaxed it for up to 12 steps, towards 0.12 eV/Å. Atoms tagged 0 stayed where the potentials put them, and those tagged 2 moved as one body. The undoped stacks' and crystalline oxides' values were calculated beforehand in the DFT code, with the same PAW files. A threshold shift is the vacuum step of a blank, which is the same stack with a layer of HfO₂, less this stack's.", "check_against_measurements": "This method missed its check: for six elements, differences between mean shifts were 0.32 V off, where 0.25 was allowed and predicting no change gives 0.44. That supports a large change's direction, and not its size. The other quantities are unchecked. No measured shift was compared for V.", "limits": "There is no silicon channel, gate metal or fixed charge, and the layer was put at the interface by hand. The potentials have no explicit long-range electrostatics. PET-MAD's energies favour large dipoles more than r²SCAN's do, so it probably exaggerates differences between layers. The slab's free faces can set its gap. The melt's height is fixed by an assumed volume for each oxide, which the added thickness mostly repeats.", "note": "This is one small glass. Its step scatters from glass to glass by 0.6 to 1.2 V, depending on the layer, so only the mean of many is a prediction. A state's shares are as the DFT code divides it among the atoms, and another division would give other shares.", "zero_of_the_shifts": "The blank only adds HfO₂ to HfO₂, which should shift nothing, yet its vacuum step lies 0.26 ± 0.05 V from that of the stack with no layer, for an unknown cause. So the zero of these shifts is unsure by about that much, and those from the blank were mostly more negative than the measured ones. This layer's mean shift is negative from the blank and positive from the stack with no layer, so the calculation doesn't show which way it moves a threshold.", "threshold_shift_of_all_cells_V": {"mean": -0.154, "standard_error": 0.07, "cells": 122, "mean_from_the_stack_with_no_layer": 0.121}, "r2SCAN": {"vacuum_step_hafnia_less_silica_eV": -0.53, "slab_gap_eV": 2.249, "highest_filled_state_shares": {"O": 0.95, "Si": 0.0, "Hf": 0.05, "V": 0.0, "Mg": 0.0}, "lowest_empty_state_shares": {"O": 0.27, "Si": 0.01, "Hf": 0.01, "V": 0.72, "Mg": 0.0}, "threshold_shift_V": -1.054, "largest_force_left_eV_per_angstrom": 0.107, "dopants": {"Mg": {"effective_coordination_number": 4.7, "oxygen_bond_angstrom": 2.05, "share_of_its_oxygens_on_Si": 0.11, "share_of_its_oxygens_on_Hf": 0.78}, "V": {"effective_coordination_number": 3.61, "oxygen_bond_angstrom": 1.697, "share_of_its_oxygens_on_Si": 0.1, "share_of_its_oxygens_on_Hf": 0.55}}, "Si_O_Si_bridges": 46, "oxygens_on_one_Si": 4, "O_O_bonds": 0}, "structure_from_the_learned_potentials": {"cell_angstrom": [10.5, 10.5, 30.0], "elements": "O O Si O O O O Si O O O Si O O O Si O Si Si O O O O O O O Si O Si Si O O O Si O O Si O Si O Si O O O O Si O O Si O Si O O O O Si O O Si O O Si Si O O Si Si O Si Si O O O Hf O Hf O Hf Hf Hf Hf Hf O O O O O Hf O O O O O O O Hf O Hf O Hf O Hf O O Hf O Hf O Hf O O O Hf O O O O Hf O O O O O Hf O Hf Hf O O O Hf O Hf O O O O Hf O Hf O O O O V Mg V O O O O O O O V Mg V O O O O O O O V O O V O", "tags": "0111011001111001111101001101100101010000011001100000110001111011000011011112221212222212111212112221222111221211112221221212112112111111222221211111111111111111111111111", "positions_angstrom": [[8.967, 6.445, 8.504], [7.423, 9.014, 12.6], [2.034, 5.506, 11.757], [4.916, 6.608, 10.193], [9.405, 0.626, 8.39], [8.886, 10.494, 14.961], [9.362, 4.956, 10.71], [9.169, 3.607, 6.635], [5.308, 5.463, 5.676], [8.333, 2.597, 15.137], [7.644, 5.073, 15.609], [7.492, 7.454, 12.102], [3.964, 8.137, 12.04], [7.286, 8.563, 8.267], [1.901, 3.538, 7.917], [1.517, 0.469, 11.881], [8.15, 0.296, 10.759], [2.11, 4.416, 9.257], [9.533, 10.489, 9.89], [2.829, 9.285, 9.885], [4.008, 9.13, 7.756], [3.734, 4.564, 9.259], [6.119, 5.39, 8.108], [0.86, 5.498, 9.177], [2.954, 1.03, 11.251], [3.495, 2.28, 16.631], [3.455, 10.267, 8.752], [8.895, 4.261, 13.267], [2.579, 8.429, 11.233], [6.698, 5.622, 6.557], [3.082, 10.198, 5.594], [0.286, 0.587, 10.76], [2.336, 0.606, 7.928], [7.046, 10.393, 11.866], [7.866, 4.524, 6.21], [1.411, 1.182, 13.293], [9.377, 0.523, 6.763], [7.292, 7.122, 6.201], [1.704, 3.716, 6.314], [3.676, 7.601, 5.461], [1.979, 0.696, 6.333], [1.631, 9.357, 12.138], [6.119, 6.671, 12.526], [3.804, 6.419, 7.641], [4.608, 0.813, 9.274], [5.643, 2.366, 13.038], [0.419, 8.496, 17.019], [8.884, 2.026, 6.31], [8.414, 7.812, 9.178], [9.402, 3.874, 8.22], [4.685, 5.792, 8.832], [0.396, 0.261, 6.185], [1.938, 4.125, 10.865], [3.578, 5.566, 12.356], [2.661, 4.949, 5.751], [9.754, 5.168, 9.125], [0.123, 4.007, 5.952], [0.686, 5.464, 12.664], [7.805, 4.033, 14.461], [6.395, 3.616, 13.673], [7.572, 7.445, 10.498], [7.172, 8.71, 6.633], [9.592, 5.338, 12.293], [5.252, 2.425, 11.458], [8.358, 9.813, 6.264], [4.127, 9.036, 6.14], [3.829, 6.07, 6.058], [2.122, 2.226, 5.757], [4.664, 6.692, 11.809], [4.52, 1.079, 10.871], [5.762, 9.239, 5.967], [9.592, 8.866, 9.618], [0.055, 5.877, 15.508], [2.661, 1.703, 14.855], [2.349, 10.313, 15.616], [3.859, 9.391, 23.004], [0.358, 5.51, 24.484], [2.106, 1.554, 24.108], [3.726, 8.508, 19.157], [7.355, 4.147, 23.015], [5.594, 5.232, 20.358], [2.108, 6.806, 24.113], [9.097, 5.557, 22.533], [7.359, 7.955, 24.539], [9.095, 0.306, 22.521], [0.357, 7.952, 24.535], [3.737, 9.681, 20.861], [0.357, 4.144, 23.01], [3.083, 4.749, 18.461], [9.163, 7.498, 20.266], [2.082, 7.698, 20.175], [5.61, 8.276, 22.724], [6.299, 0.641, 15.76], [2.106, 5.556, 22.529], [7.446, 9.521, 20.874], [0.298, 8.215, 19.311], [7.354, 2.702, 24.537], [7.356, 9.393, 23.005], [9.104, 3.03, 22.721], [9.101, 5.525, 20.295], [9.106, 8.276, 22.721], [0.356, 9.392, 23.006], [7.351, 0.26, 24.479], [3.999, 1.566, 20.221], [7.6, 8.347, 19.119], [6.996, 6.404, 19.377], [9.103, 1.556, 24.107], [5.605, 3.03, 22.723], [2.06, 0.7, 20.429], [5.608, 5.559, 22.531], [7.283, 1.535, 20.631], [2.923, 7.381, 17.564], [0.066, 3.032, 19.055], [5.703, 3.852, 18.865], [3.858, 0.257, 24.478], [2.108, 3.027, 22.718], [0.357, 2.7, 24.53], [9.084, 0.474, 20.38], [5.604, 0.307, 22.519], [3.857, 7.951, 24.535], [9.06, 1.806, 18.811], [2.107, 8.277, 22.721], [4.277, 6.706, 19.888], [5.608, 6.806, 24.117], [0.491, 6.147, 19.183], [3.949, 2.737, 18.497], [5.605, 1.553, 24.108], [0.334, 4.328, 20.781], [7.415, 4.378, 20.942], [0.349, 0.259, 24.477], [5.674, 0.399, 20.446], [4.315, 9.561, 17.214], [2.24, 5.7, 20.276], [5.245, 5.967, 17.047], [4.362, 1.856, 13.841], [0.416, 9.632, 20.865], [7.354, 5.51, 24.495], [9.106, 6.807, 24.117], [3.854, 2.699, 24.537], [3.857, 4.143, 23.012], [2.104, 0.304, 22.525], [0.27, 1.646, 20.657], [3.857, 5.509, 24.486], [1.997, 2.298, 19.037], [9.723, 7.311, 16.227], [7.286, 5.501, 17.452], [1.18, 4.578, 15.812], [8.823, 4.34, 18.702], [1.388, 3.326, 14.718], [0.738, 3.882, 17.238], [1.999, 9.91, 18.683], [5.5, 10.382, 11.421], [8.665, 7.048, 17.549], [7.064, 9.143, 17.251], [3.616, 5.896, 17.206], [7.432, 2.904, 19.247], [1.337, 10.085, 16.953], [2.794, 5.306, 15.771], [3.781, 4.362, 20.918], [5.76, 1.191, 18.376], [8.833, 6.738, 12.621], [0.444, 0.891, 16.962], [9.233, 9.588, 18.882], [6.94, 1.131, 13.058], [5.81, 10.264, 17.285], [8.938, 7.99, 15.06], [1.945, 6.956, 10.969], [7.712, 1.015, 14.827], [5.664, 9.201, 19.245]]}, "structure_after_r2SCAN": {"cell_angstrom": [10.5, 10.5, 30.0], "elements": "O O Si O O O O Si O O O Si O O O Si O Si Si O O O O O O O Si O Si Si O O O Si O O Si O Si O Si O O O O Si O O Si O Si O O O O Si O O Si O O Si Si O O Si Si O Si Si O O O Hf O Hf O Hf Hf Hf Hf Hf O O O O O Hf O O O O O O O Hf O Hf O Hf O Hf O O Hf O Hf O Hf O O O Hf O O O O Hf O O O O O Hf O Hf Hf O O O Hf O Hf O O O O Hf O Hf O O O O V Mg V O O O O O O O V Mg V O O O O O O O V O O V O", "tags": "0111011001111001111101001101100101010000011001100000110001111011000011011112221212222212111212112221222111221211112221221212112112111111222221211111111111111111111111111", "positions_angstrom": [[8.967, 6.445, 8.504], [7.434, 8.99, 12.598], [2.046, 5.494, 11.752], [4.913, 6.609, 10.189], [9.405, 0.626, 8.39], [8.878, 10.436, 15.01], [9.366, 4.942, 10.7], [9.169, 3.607, 6.635], [5.308, 5.463, 5.676], [8.4, 2.549, 15.096], [7.707, 5.029, 15.593], [7.502, 7.434, 12.098], [3.967, 8.128, 12.042], [7.286, 8.563, 8.267], [1.901, 3.538, 7.917], [1.522, 0.445, 11.876], [8.163, 0.277, 10.759], [2.109, 4.416, 9.255], [9.541, 10.481, 9.885], [2.841, 9.272, 9.879], [4.008, 9.13, 7.756], [3.734, 4.562, 9.252], [6.119, 5.39, 8.108], [0.86, 5.498, 9.177], [2.967, 0.998, 11.252], [3.519, 2.223, 16.613], [3.455, 10.267, 8.752], [8.906, 4.227, 13.231], [2.587, 8.415, 11.225], [6.698, 5.622, 6.557], [3.082, 10.198, 5.594], [0.3, 0.571, 10.742], [2.336, 0.606, 7.928], [7.059, 10.368, 11.864], [7.866, 4.524, 6.21], [1.418, 1.149, 13.288], [9.377, 0.523, 6.763], [7.292, 7.122, 6.201], [1.704, 3.716, 6.314], [3.676, 7.601, 5.461], [1.979, 0.696, 6.333], [1.62, 9.33, 12.118], [6.126, 6.654, 12.515], [3.804, 6.419, 7.641], [4.608, 0.813, 9.274], [5.666, 2.325, 13.045], [0.462, 8.47, 16.966], [8.884, 2.026, 6.31], [8.414, 7.812, 9.178], [9.402, 3.874, 8.22], [4.685, 5.792, 8.832], [0.396, 0.261, 6.185], [1.945, 4.113, 10.857], [3.588, 5.554, 12.351], [2.661, 4.949, 5.751], [9.754, 5.168, 9.125], [0.123, 4.007, 5.952], [0.695, 5.45, 12.648], [7.849, 3.983, 14.448], [6.425, 3.567, 13.685], [7.572, 7.442, 10.493], [7.172, 8.71, 6.633], [9.604, 5.318, 12.281], [5.275, 2.398, 11.464], [8.358, 9.813, 6.264], [4.127, 9.036, 6.14], [3.829, 6.07, 6.058], [2.122, 2.226, 5.757], [4.668, 6.686, 11.808], [4.533, 1.059, 10.874], [5.762, 9.239, 5.967], [9.598, 8.859, 9.608], [0.144, 5.848, 15.461], [2.68, 1.673, 14.854], [2.407, 10.263, 15.575], [3.939, 9.334, 22.961], [0.438, 5.452, 24.441], [2.186, 1.497, 24.064], [3.795, 8.435, 19.108], [7.435, 4.09, 22.971], [5.674, 5.182, 20.32], [2.188, 6.749, 24.069], [9.178, 5.5, 22.489], [7.44, 7.897, 24.496], [9.175, 0.249, 22.478], [0.437, 7.895, 24.491], [3.818, 9.617, 20.804], [0.437, 4.086, 22.966], [3.157, 4.678, 18.423], [9.238, 7.456, 20.21], [2.16, 7.647, 20.147], [5.69, 8.219, 22.68], [6.305, 0.652, 15.751], [2.186, 5.499, 22.485], [7.511, 9.46, 20.821], [0.38, 8.167, 19.267], [7.435, 2.644, 24.493], [7.437, 9.336, 22.961], [9.184, 2.973, 22.677], [9.198, 5.488, 20.266], [9.186, 8.219, 22.677], [0.436, 9.334, 22.962], [7.432, 0.202, 24.435], [4.061, 1.534, 20.246], [7.675, 8.307, 19.062], [7.067, 6.37, 19.343], [9.183, 1.499, 24.063], [5.685, 2.973, 22.679], [2.134, 0.644, 20.401], [5.688, 5.501, 22.487], [7.338, 1.467, 20.57], [2.936, 7.297, 17.543], [0.154, 2.971, 19.023], [5.784, 3.792, 18.832], [3.939, 0.2, 24.434], [2.189, 2.97, 22.674], [0.437, 2.643, 24.486], [9.159, 0.419, 20.339], [5.684, 0.25, 22.475], [3.938, 7.894, 24.491], [9.131, 1.77, 18.787], [2.187, 8.22, 22.677], [4.346, 6.64, 19.81], [5.689, 6.748, 24.074], [0.563, 6.103, 19.162], [4.021, 2.67, 18.484], [5.685, 1.495, 24.064], [0.424, 4.272, 20.739], [7.496, 4.321, 20.895], [0.429, 0.202, 24.434], [5.731, 0.342, 20.401], [4.382, 9.418, 17.128], [2.316, 5.651, 20.248], [5.325, 5.966, 17.042], [4.382, 1.813, 13.832], [0.496, 9.579, 20.817], [7.434, 5.453, 24.451], [9.186, 6.75, 24.073], [3.934, 2.642, 24.493], [3.937, 4.086, 22.968], [2.184, 0.247, 22.481], [0.343, 1.592, 20.624], [3.937, 5.452, 24.443], [2.072, 2.214, 18.996], [9.795, 7.278, 16.174], [7.361, 5.457, 17.438], [1.26, 4.549, 15.788], [8.91, 4.315, 18.674], [1.416, 3.297, 14.684], [0.815, 3.86, 17.217], [2.081, 9.859, 18.625], [5.518, 10.357, 11.406], [8.727, 7.024, 17.491], [7.154, 9.146, 17.204], [3.696, 5.841, 17.193], [7.537, 2.903, 19.268], [1.398, 10.047, 16.914], [2.897, 5.222, 15.75], [3.866, 4.314, 20.87], [5.706, 1.114, 18.335], [8.844, 6.718, 12.603], [0.52, 0.87, 16.931], [9.316, 9.543, 18.838], [6.959, 1.09, 13.059], [5.835, 10.194, 17.244], [9.015, 7.947, 14.996], [1.967, 6.936, 10.955], [7.732, 0.98, 14.833], [5.729, 9.152, 19.174]]}, "run_times": ["melt and quench of 2 cells with the learned potential PET-MAD, 64 runs (169 atoms): 4,422 to 5,879 s each on 4 vCPUs (AMD EPYC).", "r²SCAN relaxation, 128 runs (169 atoms): 109 to 1,428 s each on 16 vCPUs (AMD EPYC, Intel Xeon).", "HSE06 single point, 4 runs (169 atoms): 686 to 1,022 s each on 16 vCPUs (AMD EPYC)."]}